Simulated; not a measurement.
{"formula": "Te", "space_group": "P3_121", "property": "piezoelectric response", "method": {"name": "r²SCAN+rVV10, from the Berry phases and stresses of strained cells, the Born charges and the vibrations at Γ, at 0 K, with the response to a field in r²SCAN", "program": "dft", "known_error": "In our tests of r²SCAN on three crystals like wurtzite, d₃₃ was 2 to 20% from the measured one, and a soft crystal's coefficients, or those whose electrons' and atoms' parts largely cancel, can be much further off."}, "notes": ["The coefficients are the independent ones of one domain, in Voigt's notation, with x along a and y in the plane of a and b. e is for a held strain, and d for a free crystal.", "The remaining notes are on the crystal's structure and ground state.", "The ground state's two gaps alone don't show whether spin–orbit coupling has inverted the bands.", "With spin–orbit coupling a gap in r²SCAN+rVV10 is usually too narrow, unless the bands are inverted, so it needn't be nearer the real one than the gap without."], "caution": "Some of these results are doubtful; see the notes after them.", "values": {"largest_longitudinal_e_C_per_m2": 1.06, "largest_longitudinal_d_pC_per_N": 61.5, "largest_shear_d_pC_per_N": 126, "size_of_hydrostatic_d_pC_per_N": 0.0, "largest_longitudinal_g_mV_m_per_N": 135, "largest_thickness_coupling_k2_percent": 9.1, "largest_shear_thickness_coupling_k2_percent": 24.2, "largest_clamped_film_e31f_C_per_m2": 1.33, "largest_harvesting_figure_GPa": 4.8, "e_C_per_m2": {"e11": -1.06, "e14": -0.29}, "d_pC_per_N": {"d11": -61.5, "d14": 38.3}, "elastic_constants_GPa": {"C11": 33.0, "C12": 8.0, "C13": 23.1, "C33": 71.8, "C44": 32.6, "C14": 12.5}}, "measured": ["Measured: C11 34.4 GPa (trigonal, single crystal, 298 K).", "Measured: C11 32.6 GPa (at room temperature, on a single crystal).", "Measured: C12 9 GPa (single crystal, 293 K, ultrasonic).", "Measured: C12 9.1 GPa (single crystal).", "Measured: C13 24.9 GPa (trigonal, single crystal, 298 K).", "Measured: C13 25 GPa (trigonal, adiabatic).", "Measured: C13 24.5 GPa (single crystal).", "Measured: C33 70.8 GPa (single crystal).", "Measured: C33 71.7 GPa (single crystal).", "Measured: C33 71 GPa (single crystal).", "Measured: C44 31.8 GPa (single crystal).", "Measured: C44 32.7 GPa (single crystal).", "Measured: C44 31.4 GPa (trigonal, single crystal).", "Measured: piezoelectric coefficient d14 50 pC/N (single crystal)."], "structure": {"cell": {"a": 4.466, "c": 5.949}, "sites": [["Te", "3a", 0.2649, 0, "1/3"]], "relaxed_in": "r²SCAN+rVV10", "starting_structure": "a measured one from the Crystallography Open Database"}, "ground_state": {"method": "r²SCAN+rVV10", "program": "dft", "energy_above_hull_meV_per_atom": 0, "magnetic_order": "none"}, "notes_on_the_results": {"notes": ["The longitudinal e is largest in size along a, at −1.06 C/m². Of that, −0.48 comes from the electrons with the atoms held, and −0.58 from the atoms' shifts, to which the vibration at 89 cm⁻¹ gives −0.67.", "A plate's most nearly longitudinal thickness vibration has a coupling k² of up to 9.1%, with the plate's normal along a. Along it, the static permittivity with the cell held is 38.1, and the stiffness against stretching is 33 GPa. A shear thickness vibration's k² is up to 24.2%, with the normal along (x, y, z) = (0.00, −0.97, 0.22).", "In a film that its substrate holds in the plane, the transverse coefficient e₃₁,f, which is the charge on its faces for a stretch in the plane, is up to 1.33 C/m² in size, with the film's normal along a. The harvesting figure e₃₁,f²/ε is up to 4.8 GPa, with the normal along a, where the film's relative permittivity is 41.9.", "In size, the largest longitudinal d is 61.5 pC/N, along a. The largest voltage coefficient g of a plate with electrodes on its faces, which is d over the free crystal's permittivity, both along its normal, is 135 mV m/N, along a. The largest shear coefficient of any cut is 126 pC/N in size, with the field along (x, y, z) = (0.00, −0.99, 0.15), and the shear in a plane that contains the field. The crystal isn't polar, so an equal pressure on all sides gives no polarisation.", "Spin–orbit coupling more than halves the gap in r²SCAN+rVV10, so these values, which leave it out, may be far off.", "The remaining notes are on the crystal's structure and ground state.", "Learned potentials relaxed some other structures of this formula and put them higher, and DFT didn't calculate them, so one may still be lower.", "In r²SCAN+rVV10, a gap as narrow as this crystal's is often half the real one, or less."]}, "run_times": {"this_property": ["r²SCAN+rVV10 finite-difference Γ-point phonons with their ground state (3 atoms, 525 k-points): 44 s on 16 vCPUs (Intel Xeon).", "r²SCAN DFPT permittivity and Born charges with their ground state (3 atoms, 525 k-points, 3,360-point k-mesh for the field's response in a reduced basis): 4.3 min on 16 vCPUs (Intel Xeon).", "r²SCAN+rVV10 single point with Berry-phase polarisation, 5 runs (3 atoms, 800 k-points): 24 to 46 s each on 4 vCPUs (Intel Xeon), summing to 3.2 min.", "Together these used 94 vCPU-minutes."]}}